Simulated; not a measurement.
{"formula": "Sr2PdIn3", "space_group": "Cm", "property": "Bader charges", "method": {"name": "r²SCAN, with Bader's analysis of the density", "program": "our DFT code", "known_error": "In our tests on over 100 crystals, our DFT code's and VASP's mean charges of an element differed by 0.01 e in the median, and by about 0.3 e at most, in perchlorates, where our DFT code's match a calculation with all the electrons."}, "notes": ["Sites are numbered by element in the order of the structure's list, and are given only where an element's atoms differ by 0.05 e or more.", "A Bader charge is not an oxidation state: in a salt it's usually smaller, and in an alloy it also counts how the atoms share the space.", "Our own script averages the atoms' charges, and gives any maximum of the density on a bond between two like atoms of a non-metal or metalloid to those atoms.", "Electrons between the atoms, as in an electride, count as an atom's unless the density has a maximum there."], "values": {"mean_charges_e": {"Sr": 1.35, "Pd": -1.13, "In": -0.52}, "charges_of_unlike_sites_e": {"In1": -0.5, "In2": -0.7, "In3": -0.36}, "mean_basin_volumes_Å3": {"Sr": 20.9, "Pd": 29.6, "In": 31.6}}, "structure": {"cell": {"a": 11.373, "b": 4.837, "c": 7.915, "beta": 130.29}, "sites": [["Sr", "2a", 0, 0, 0], ["Sr", "2a", 0.1145, 0, 0.6081], ["Pd", "2a", 0.396, 0, 0.5864], ["In", "2a", 0.3869, 0, 0.2189], ["In", "2a", 0.6964, 0, 0.9913], ["In", "2a", 0.7393, 0, 0.4156]], "relaxed_in": "r²SCAN", "starting_structure": "a calculated one from the Alexandria database"}, "ground_state": {"method": "r²SCAN", "program": "our DFT code", "energy_above_hull_meV_per_atom": 23, "magnetic_order": "none"}, "run_times": {"this_property": ["Our DFT code, r²SCAN single point with Bader charges (6 atoms, 560 k-points): 47 s on 4 vCPUs (AMD EPYC)."]}}